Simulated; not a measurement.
{"formula": "Cu2SbSe4", "space_group": "P-42m", "property": "orbital make-up of the electronic states", "method": {"name": "r²SCAN, with Löwdin's projections of the states", "program": "our DFT code", "known_error": "In our tests on 61 crystals, our DFT code and VASP agreed within 0.05 eV on a centre and 1 point on a share nine times in ten, but another choice of orbitals often changes a share by 10 to 60% of itself, and typically moves a centre by 0.1 eV, or by 0.3 for an early metal's d and 0.7 for a metal's p."}, "notes": ["Our DFT code projects the states on free atoms' orbitals, made orthogonal by Löwdin's method, and our own script averages over energy, so counts and shares are approximate.", "A shell's centre is the mean energy of the middle 80% of its filled states, over all its element's atoms, and its marks are the means around their 10% and 90% points. Its count includes its share of the bonds, so a formally empty shell has one too.", "Energies are from the Fermi level, and states are counted down to −12 eV, or −17 for Sb 5s, Sb 5p and Se 4p. A shell may have gaps between its marks, so its centre is a mean and needn't be a level. Weight in a distant band can pull a mark far out, and the centre too.", "Densities of states are of both spins, and are converged to about 5%, except beside narrow peaks and in dips. Those at the Fermi level are averaged over about 0.1 eV, so beside a steep edge they take in its tail.", "The rest of the states lies in shells that aren't named, such as most elements' outer s, or in no orbital, as between the atoms. Most metals' empty p shells aren't projected on, so their neighbours' counts and shares take in part of that weight.", "These states are calculated without spin–orbit coupling, which would split Sb 5p and Se 4p."], "structure": {"cell": {"a": 5.609, "c": 5.378}, "sites": [["Cu", "2e", 0.5, 0, 0], ["Sb", "1b", 0.5, 0.5, 0.5], ["Se", "4n", 0.2292, 0.2292, 0.2455]], "relaxed_in": "r²SCAN", "starting_structure": "a calculated one from the Alexandria database"}, "values": {"filled_shells": {"Cu 3d": {"electrons_per_atom": 9.6, "centre_eV": -2.26, "lower_mark_eV": -3.6, "upper_mark_eV": -0.8}, "Sb 5s": {"electrons_per_atom": 1.5, "centre_eV": -10.42, "lower_mark_eV": -14.4, "upper_mark_eV": -6.5}, "Sb 5p": {"electrons_per_atom": 2.6, "centre_eV": null, "lower_mark_eV": null, "upper_mark_eV": -1.8}, "Se 4p": {"electrons_per_atom": 4.6, "centre_eV": -2.98, "lower_mark_eV": -5.4, "upper_mark_eV": -0.5}}, "states_at_the_fermi_level_per_eV_per_atom": 0.84, "mean_states_per_eV_per_atom_in_ranges_from_the_fermi_level": {"−1.5 to 0 eV": 0.88, "−0.3 to 0 eV": 0.96, "0 to 0.3 eV": 0.47, "0 to 1.5 eV": 0.26}, "shares_at_the_fermi_level_percent": {"Se 4p": 65, "Cu 3d": 30, "Sb 5p": 1, "the rest": 3}, "states_at_the_fermi_level_per_eV_per_atom_of_its_element": {"Cu 3d": 0.89, "Sb 5s": 0.026, "Sb 5p": 0.079, "Se 4p": 0.95}}, "ground_state": {"method": "r²SCAN", "program": "our DFT code", "energy_above_hull_meV_per_atom": 65, "magnetic_order": "none"}, "notes_on_the_results": {"notes": ["Part of Sb 5p lies far down, among the s bands, which pull its lower mark down to −13.3 eV, and can pull its centre too, which comes out at −5.32 eV, so neither is given as a value.", "Within 1.5 eV of the Fermi level the density of states, per eV and atom and averaged over about 0.1 eV, is highest (1.06) at −0.75 eV. Within 1.5 eV of the Fermi level it is lowest (0.059) at +0.45 eV."]}, "run_times": {"this_property": ["Our DFT code, r²SCAN single point with density of states (7 atoms, 7×7×7 k-mesh, 12×12×12 k-mesh for the density of states): 2.9 min on 4 vCPUs (Intel Xeon)."]}}